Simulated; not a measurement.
{"title": "Selective deposition: HfI₄ [hafnium tetraiodide] on a layer of the inhibitor SiMe₂(NMe₂)₂ [bis(dimethylamino)dimethylsilane] on amorphous HfO₂ with 6.7 OH per nm²", "layer": {"each_molecule_binds_by": "SiMe₂(NMe₂)₂ + H* → SiC₄H₁₂N* + C₂H₇N", "molecules_in_the_full_cell": 2, "molecules_per_nm2": 1.7, "note": "The layer is taken as given here, whether or not it would form and last at a process's temperature."}, "notation": "A star marks what is bound to the surface, and an inhibitor's group is written as its formula in square brackets.", "series": [{"series": "Selective deposition: HfI₄ [hafnium tetraiodide] on a layer of SiMe₂(NMe₂)₂ [bis(dimethylamino)dimethylsilane] on each surface", "what_changes": "the surface"}, {"series": "Selective deposition: each precursor on a layer of SiMe₂(NMe₂)₂ [bis(dimethylamino)dimethylsilane] on amorphous HfO₂ with 6.7 OH per nm²", "what_changes": "the precursor"}, {"series": "Selective deposition: HfI₄ [hafnium tetraiodide] on a layer of each inhibitor on amorphous HfO₂ with 6.7 OH per nm²", "what_changes": "the inhibitor"}], "method": {"slab": "The slab was cut from a glass that the learned potential PET-MAD-S 1.6 quenched from the melt, and that r²SCAN+rVV10 relaxed to zero stress. Its lower part is held, and carries three split water molecules. That potential placed the water, and annealed the slab, and r²SCAN+rVV10 then chose among several forms. Learned potentials proposed the layer's packing. For this record DFT relaxed all but the 49 held atoms of the slab's 139 (Hf₂₈Si₂C₈H₃₆N₂O₆₃), in a periodic cell of 11.05 by 10.82 Å at 92° (1.19 nm²) that is 32.5 Å high. Those atoms and that height are the full layer's.", "dft": "Plane-wave PAW DFT, with a cutoff of 540 eV (around which the plane waves fade out), the Γ point alone, Gaussian smearing of 0.01 eV and a dipole correction. Each gas is one molecule in a box, at the same cutoff. Structures were converged on r²SCAN+rVV10's own forces, to 0.05 eV/Å, or at worst 0.1, unless a doubt says otherwise, by our optimiser, in which a learned potential only chooses the next point. Each energy is then a single point with a search for lower electronic states, magnetic ones included. The values in HSE06-D3(BJ), optB88-vdW, rev-vdW-DF2 and ωB97M-V are such single points on r²SCAN+rVV10's structures, and not those methods' own minima or saddles.", "search": "The structures were proposed by the potential PET-MAD (PET-MAD-S 1.6, learned from r²SCAN without spin), with D3(BJ) added. For binding, the whole precursor was dropped on the layer from up to 32 starts, and the lowest were briefly annealed with the layer. A reaction's own start counts as bound too, unless the potential's way in to it has a hump that would hinder it. A lower start behind such a hump is noted, or listed as a reaction if it binds by over 1.8 eV. Each search's energies count from the lowest, in DFT, of a few forms of the layer alone, among them any lower one that it had itself made. These reactions were searched, unless a note says otherwise: the sort that is fastest on the clean face and up to two others, at the roomiest places that the layer leaves, and the likeliest of a few sorts of attack on the inhibitor. For each, the precursor was lowered into the layer from up to 32 starts, held with its bonds half made, and annealed. The lowest structures were climbed to saddles, or scanned along those bonds. Where the top was low, the precursor was also drawn back out by stages, to look for a higher point on its way in. DFT then converged the best path's top and its products, but didn't follow the path between them. A saddle has a negative curvature in DFT along the reacting bonds, and may have soft unstable motions besides. Where none was reached, the top is a structure that springs held, without the springs' energy, which can lie above or below the true saddle. Where the way in has a top too, the values are for the one whose free energy at 500 K is estimated to be higher, and each rate takes whichever is higher by its own method and temperature. A second learned potential also annealed some of the best structures, and its structure is used where DFT found that clearly lower. A lower pose or path, or another reaction altogether, may exist.", "states": "All of these are r²SCAN+rVV10's, unless a key names another method. An atom's number is its place in the cell, and a bonded neighbour is any atom within about 1.3 times the sum of the covalent radii, which at a saddle can be a mere contact. Energies count from the surface before the step, with any arriving gas far away. A slab's gap and edges are those of the whole thin slab at its k-points, surface states and underside included, so they aren't the material's own. The dipole is the whole cell's, and is positive where its positive end is on top. The room above a site is the mean distance to the inhibitors' nearest heavy atom from points 1.5, 3 and 4.5 Å above it, each counted up to 6 Å. Positions are those of the precursor and the atoms that hold it, with the vacuum along +z.", "rates": "Rates are by transition-state theory, from each named method's energies on r²SCAN+rVV10's structures, with a value for each temperature. The spread is the range of the methods' logarithms. rev-vdW-DF2 and optB88-vdW are close kin, so their agreement shows little. Gases are ideal, with their translation, rigid rotation, symmetry number and spin. Calculated vibrations are r²SCAN+rVV10's harmonic ones, of the whole molecule and of the surface's light atoms that it engages. A small imaginary one counts as real, and any under 50 cm⁻¹ is raised to that. Estimated vibrations come from a rule of ours, which turns a gas's rigid motions into soft vibrations and is fitted to calculated ones, so their prefactors are only typical ones. On 919 calculated states, most of them outside that fit, it misses the free energy's thermal part by 12% on average (about 13-fold in a rate at 280 °C), and by far more with bulky ligands, so it's shifted to match a like calculated state where there is one. Every site is taken to cover 0.2 nm², to match the calculated one, to ignore its neighbours and to trap each molecule that strikes it while it's empty. Desorption follows from that by detailed balance. “At once” marks a constant over kT/h, about 10¹³ s⁻¹, where this theory fails and no spread is given. A reaction's rate is how fast an unreacted site is converted for good, if that were its only reaction. A product can fall back until its by-product leaves, or until a further step uses it up, which is assumed to take a second. Only the time that a site spends unreacted is counted, so a rate can exceed that step's. The rate includes the wait for a molecule, so it can't exceed the collisions, and methods that all reach that limit may still differ on the barrier. Tunnelling, other conformers and a weakly bound molecule's free gliding are left out, so the spread isn't the whole error. These are single steps on an ideal face, and not rates of growth."}, "known_errors": ["This method's transition states missed our check against measurements: r²SCAN+rVV10 put 18 of 19, mostly of small molecules on silicon and metals, lower against the gas than experiments do, and was off by 0.38 eV on average (76% of their mean size, or 3.7 decades in a rate at 250 °C), and rev-vdW-DF2 by 0.30 eV (59%). A second check judged r²SCAN+rVV10's mean errors by pass marks that we fixed beforehand. Its measurements are mostly of small molecules, and its desorptions mostly of weakly bound ones, near 200 K. The 55 free-energy barriers to desorption from metals were 22% off, mostly too high, which passes, but is no better than guessing one value for all (rev-vdW-DF2 was 30% off, mostly too low, and misses). Without Au and Ag r²SCAN+rVV10's error is 32%, which would miss. The 31 on bare oxides and graphite were 18% off, which passes (rev-vdW-DF2 was 29% off, and misses). The 20 prefactors of desorption were 1.5 decades off, mostly too high, which only just passes, but is no better than guessing one value for all. The 16 free-energy barriers to a first reaction on metals were 26% off, mostly too low, which misses (rev-vdW-DF2 was 26% off, mostly too low, and misses). The 14 free-energy barriers to a layer's decomposition on metals were 51% off, mostly too high, which misses, and is no better than guessing one value for all (rev-vdW-DF2 was 50% off, and misses). The worst was four times too high, in a perfect layer that left its fragments no free site, and 3 more layers gave no value. The 10 chances that a precursor reacts at a collision were 4.2 decades off, too high in 8, which misses, and is no better than guessing one value for all (rev-vdW-DF2 was 4.0 decades off, too high in 8, and misses). About half of those references are our estimates from the dose that saturates a face, whereas the calculation is for its best site. The 12 chances that H₂ or CH₄ reacts at a collision with a metal were 1.6 decades off, too high in 12, which passes (rev-vdW-DF2 was 1.0 decades off, too high in 10, and passes). The 43 full layers' densities were 27% off, which misses. On metals the outcome was right for 42 of 43 molecules that react on heating, and 18 of 27 that leave whole, which misses. Another 5 of its slowest cases hadn't ended. No rate was checked for a precursor of Mo, Ru or Hf, on a native oxide, or for any precursor on a layer.", "The layer is one packing in a small periodic cell, on an ideal slab, and a missing molecule repeats in every cell. A real layer has a range of gaps, and boundaries and dirt, and can spread aside to make room. A co-reactant can also change it, as by hydrolysing a silane's remaining ligands. So these numbers don't say whether a real film grows. No barrier in a layer has been checked against a measurement.", "Forty cases on layers were searched again, from another seed and with twice the effort. In r²SCAN+rVV10, 76 bound states moved by 0.06 eV on average (5% of the binding), and three were lower by 0.2 to 0.9 eV. 126 reactions' tops moved by 0.15 eV (13% of their mean distance from the gas's level): 12 were lower by 0.2 to 1.3 eV, and 14 higher by 0.2 to 1.0. So the fastest rate at 250 °C moved over a hundredfold on 17 of 75 faces. Both searches share their potentials and their rules for sites, and can miss the same path.", "Outside the rates, energies are electronic ones, extrapolated to no smearing, with no zero-point, thermal or entropy terms and no spin–orbit coupling. They hold for this slab and coverage, and the slab's size wasn't varied for this case.", "These are calculated steps on ideal slabs, and no forecast of whether or where a film grows, even where the methods agree. A rule that we built on such steps called 22 of 50 published cases of selective deposition rightly (44%), where always saying “no selectivity” gets 25."], "doubts": ["This is one patch of 1.2 nm² of one glass, whose sites differ from each other and from other patches'."], "on_the_full_layer": {"the_layer_alone": {"room_above_the_roomiest_site_Å": 3.7, "gap_eV": {"r²SCAN+rVV10": 4.33, "HSE06-D3(BJ)": 5.31}, "band_edges_from_the_vacuum_eV": {"r²SCAN+rVV10": {"highest_filled": -5.4, "lowest_empty": -1.07}, "HSE06-D3(BJ)": {"highest_filled": -6.08, "lowest_empty": -0.78}}, "dipole_e_Å": 0.68}, "binding": {"value": {"quantity": "adsorption energy of the whole precursor, which is negative where it binds", "eV": {"r²SCAN+rVV10": -0.61, "HSE06-D3(BJ)": -0.98, "optB88-vdW": -0.78, "rev-vdW-DF2": -0.51, "ωB97M-V": -0.74}, "agreement": "The slab's 5 methods with dispersion agree on the sign, and span 0.47 eV, or 77% of r²SCAN+rVV10's value."}, "held_by": "no bond or hydrogen bond, going by distances", "shortest_distances_Å": {"its I to the face's O": 3.34}, "height_of_its_Hf_above_the_undisturbed_layer's_highest_heavy_atom_Å": 0.5, "bader_charge_of_the_bound_molecule_e": 0.05}, "reactions": [{"sort": "exchange of its I with the face's O–H", "equation": "O–H* + HfI₄ → O–HfI₃* + HI", "outcome": "DFT converged a saddle. On the way in between the inhibitors, the potential found no hump that lay above both its own top of the reaction and a level 1.1 eV under the gas. That top lies below the bound precursor, so no barrier from there was found.", "doubts": ["Some of these results are doubtful; see the notes after them."], "values": [{"quantity": "energy of the saddle, from the layer and the gas apart", "eV": {"r²SCAN+rVV10": -1.01, "HSE06-D3(BJ)": -1.62, "optB88-vdW": -0.92, "rev-vdW-DF2": -0.62, "ωB97M-V": -1.44}, "agreement": "The slab's 5 methods with dispersion agree on the sign, and span 1.00 eV, or 99% of r²SCAN+rVV10's value."}, {"quantity": "that top less the same reaction's on the clean face, each from its own reactants apart, in its own cell and at its own best site, which needn't be the same one", "eV": {"r²SCAN+rVV10": 1.13, "HSE06-D3(BJ)": 0.99, "optB88-vdW": 1.05, "rev-vdW-DF2": 1.11, "ωB97M-V": 0.81}, "agreement": "The slab's 5 methods with dispersion agree on the sign, and span 0.32 eV, or 28% of r²SCAN+rVV10's value."}, {"quantity": "reaction energy with all the products on the surface, from the layer and the gas apart", "eV": {"r²SCAN+rVV10": -2.75, "HSE06-D3(BJ)": -3.27, "optB88-vdW": -2.65, "rev-vdW-DF2": -2.3, "ωB97M-V": -3.25}, "agreement": "The slab's 5 methods with dispersion agree on the sign, and span 0.97 eV, or 35% of r²SCAN+rVV10's value."}, {"quantity": "reaction energy with its last product in the gas, from the layer and the gas apart", "eV": {"r²SCAN+rVV10": -2.38, "HSE06-D3(BJ)": -2.78, "optB88-vdW": -2.21, "rev-vdW-DF2": -1.92, "ωB97M-V": -2.92}, "agreement": "The slab's 5 methods with dispersion agree on the sign, and span 1.00 eV, or 42% of r²SCAN+rVV10's value."}], "states": [{"state": "the reaction's top", "energy_eV": -1.01, "lengths_Å": {"H97–I141": 1.77, "Hf140–O78": 2.11, "O96–H97": 1.56, "Hf140–I141": 3.71}, "height_of_its_Hf_above_the_undisturbed_layer's_highest_heavy_atom_Å": -3.2, "other_changes_among_the_surface's_own_bonds": "Hf24–O51, Hf55–O94, O72–H98 and O94–H95 parted", "bonded_neighbours_Å": {"O78": "Hf62 2.04, Hf140 2.11, Hf79 2.23, Hf84 2.25", "O96": "Hf140 2.06, Hf55 2.19, Hf79 2.35", "H97": "I141 1.77", "Hf140": "O94 1.91, O96 2.06, O78 2.11, I143 2.89, I144 2.93, I142 3.18", "I141": "H97 1.77"}, "bader_charges_e": {"O78": -1.39, "O96": -1.32, "H97": 0.19, "Hf140": 2.47, "I141": -0.26}, "gap_eV": {"r²SCAN+rVV10": 3.29, "HSE06-D3(BJ)": 4.04}, "dipole_e_Å": 0.42}, {"state": "the products on the surface", "energy_eV": -2.75, "lengths_Å": {"H97–I141": 1.65, "Hf140–O78": 2.06, "O96–H97": 4.77, "Hf140–I141": 6.02}, "height_of_its_Hf_above_the_undisturbed_layer's_highest_heavy_atom_Å": -3.3, "other_changes_among_the_surface's_own_bonds": "O72–H98 and O94–H95 parted", "bonded_neighbours_Å": {"O78": "Hf62 2.04, Hf140 2.06, Hf84 2.20, Hf79 2.29", "O96": "Hf140 2.01, Hf79 2.12, Hf55 2.15", "H97": "I141 1.65", "Hf140": "O94 1.97, O96 2.01, O78 2.06, I144 2.89, I143 2.89, I142 2.99", "I141": "H97 1.65"}, "bader_charges_e": {"O78": -1.38, "O96": -1.34, "H97": 0.01, "Hf140": 2.46, "I141": -0.09}, "gap_eV": {"r²SCAN+rVV10": 3.84, "HSE06-D3(BJ)": 4.61}, "dipole_e_Å": 0.5}, {"state": "the surface without what leaves", "energy_eV": -2.38, "lengths_Å": {"Hf140–O78": 2.07}, "height_of_its_Hf_above_the_undisturbed_layer's_highest_heavy_atom_Å": -3.3, "other_changes_among_the_surface's_own_bonds": "O72–H98 and O94–H95 parted", "bonded_neighbours_Å": {"O78": "Hf62 2.04, Hf140 2.07, Hf84 2.19, Hf79 2.30", "O96": "Hf140 2.01, Hf79 2.11, Hf55 2.17", "Hf140": "O94 1.98, O96 2.01, O78 2.07, I143 2.86, I144 2.89, I142 2.98"}, "bader_charges_e": {"O78": -1.38, "O96": -1.33, "Hf140": 2.45}, "gap_eV": {"r²SCAN+rVV10": 3.84, "HSE06-D3(BJ)": 4.62}, "dipole_e_Å": 0.76}], "positions_Å": {"the reaction's top": "Hf55 4.25 4.31 16.99; Hf62 -0.89 5.08 14.52; Hf71 -3.62 6.67 15.38; O78 0.62 5.04 15.90; Hf79 1.82 3.27 15.28; Hf84 1.88 6.83 15.39; O94 1.83 6.65 17.47; O96 2.22 3.73 17.55; H97 1.87 2.90 18.83; Hf140 0.79 5.13 18.00; I141 1.22 2.30 20.35; I142 -0.98 2.59 17.27; I143 0.83 6.03 20.74; I144 -1.88 6.28 18.29"}, "notes_on_the_results": {"doubts": ["Its saddle wasn't followed down to the reactants and the products.", "Bonds that the equation doesn't show have changed in the reaction's top (H95–N132 and H98–N114 formed), and its energy includes that.", "Bonds that the equation doesn't show have changed in the products on the surface (H95–N132 and H98–N114 formed), and its energy includes that.", "Bonds that the equation doesn't show have changed in the surface without what leaves (H95–N132 and H98–N114 formed), and its energy includes that.", "In the surface without what leaves, 1 of the layer's groups had risen over 1.5 Å from the face. Its energy includes that, but no barrier to it was calculated."]}}, {"sort": "an attack across the Si–O bond that anchors the inhibitor", "equation": "O–[C₄H₁₂NSi]* + HfI₄ → O–HfI₃* + [C₄H₁₂NSi]I", "outcome": "DFT converged a saddle. On the way in between the inhibitors, the potential found no hump that lay above both its own top of the reaction and a level 1.1 eV under the gas.", "doubts": ["Some of these results are doubtful; see the notes after them."], "values": [{"quantity": "energy of the saddle, from the layer and the gas apart", "eV": {"r²SCAN+rVV10": 1.3, "HSE06-D3(BJ)": 0.87, "optB88-vdW": 1.09, "rev-vdW-DF2": 1.37, "ωB97M-V": 0.97}, "agreement": "The slab's 5 methods with dispersion agree on the sign, and span 0.50 eV, or 38% of r²SCAN+rVV10's value."}, {"quantity": "barrier, from the bound precursor to the saddle", "eV": {"r²SCAN+rVV10": 1.91, "HSE06-D3(BJ)": 1.85, "optB88-vdW": 1.87, "rev-vdW-DF2": 1.88, "ωB97M-V": 1.71}, "agreement": "The slab's 5 methods with dispersion span 0.20 eV, or 10% of r²SCAN+rVV10's value."}, {"quantity": "reaction energy with all the products on the surface, from the layer and the gas apart", "eV": {"r²SCAN+rVV10": -0.31, "HSE06-D3(BJ)": -0.79, "optB88-vdW": -0.4, "rev-vdW-DF2": -0.1, "ωB97M-V": -0.68}, "agreement": "The slab's 5 methods with dispersion agree on the sign, and span 0.69 eV, or 223% of r²SCAN+rVV10's value."}, {"quantity": "reaction energy with its last product in the gas, from the layer and the gas apart", "eV": {"r²SCAN+rVV10": -0.03, "HSE06-D3(BJ)": -0.27, "optB88-vdW": 0.01, "rev-vdW-DF2": 0.01, "ωB97M-V": -0.13}, "agreement": "The slab's 5 methods with dispersion lie on both sides of zero, and span 0.28 eV."}], "states": [{"state": "the reaction's top", "energy_eV": 1.3, "lengths_Å": {"Si104–I141": 2.84, "Hf140–O102": 1.97, "Si104–O102": 2.17, "Hf140–I141": 2.86}, "height_of_its_Hf_above_the_undisturbed_layer's_highest_heavy_atom_Å": -0.5, "bonded_neighbours_Å": {"O102": "Hf140 1.97, Hf55 2.30, Si104 2.17", "Si104": "N114 1.77, C109 1.86, C105 1.89, O102 2.17, I141 2.84", "Hf140": "O102 1.97, I144 2.70, I143 2.80, I142 2.80, I141 2.86", "I141": "Si104 2.84, Hf140 2.86"}, "bader_charges_e": {"O102": -1.37, "Si104": 2.81, "Hf140": 2.21, "I141": -0.49}, "gap_eV": {"r²SCAN+rVV10": 2.83, "HSE06-D3(BJ)": 3.53}, "dipole_e_Å": -0.07}, {"state": "the products on the surface", "energy_eV": -0.31, "lengths_Å": {"Si104–I141": 2.63, "Hf140–O102": 1.87, "Si104–O102": 4.22, "Hf140–I141": 3.12}, "height_of_its_Hf_above_the_undisturbed_layer's_highest_heavy_atom_Å": -0.6, "bonded_neighbours_Å": {"O102": "Hf140 1.87, Hf55 2.09", "Si104": "N114 1.69, C109 1.85, C105 1.85, I141 2.63", "Hf140": "O102 1.87, I144 2.72, I143 2.79, I142 2.79, I141 3.12", "I141": "Si104 2.63, Hf140 3.12"}, "bader_charges_e": {"O102": -1.25, "Si104": 2.82, "Hf140": 2.22, "I141": -0.58}, "gap_eV": {"r²SCAN+rVV10": 2.9, "HSE06-D3(BJ)": 3.85}, "dipole_e_Å": -0.05}, {"state": "the surface without what leaves", "energy_eV": -0.03, "lengths_Å": {"Hf140–O102": 1.85}, "height_of_its_Hf_above_the_undisturbed_layer's_highest_heavy_atom_Å": -1.5, "bonded_neighbours_Å": {"O102": "Hf140 1.85, Hf55 2.09", "Hf140": "O102 1.85, I142 2.69, I144 2.70, I143 2.73"}, "bader_charges_e": {"O102": -1.24, "Hf140": 2.19}, "gap_eV": {"r²SCAN+rVV10": 3.48, "HSE06-D3(BJ)": 4.42}, "dipole_e_Å": 0.11}], "notes_on_the_results": {"doubts": ["Its saddle wasn't followed down to the reactants and the products."]}}], "not_searched": ["The clean face's reaction HfI₄ → HfI₃* + I* wasn't searched here."], "rates": {"celsius": [150, 250, 350], "gas_pressure_Pa": 10, "log10_collisions_with_a_site_per_second": [4.0, 3.9, 3.9], "the_whole_molecule": {"vibrations": "estimated", "entropy_of_adsorption_J_per_mol_K_at_250_C_and_1_bar": -193, "desorption": {"log10_prefactor_per_second_at_250_C": 17.8, "arrhenius_activation_energy_eV_at_250_C": {"r²SCAN+rVV10": 0.5, "optB88-vdW": 0.67, "HSE06-D3(BJ)": 0.87, "ωB97M-V": 0.63}, "log10_rate_constant_per_second": {"r²SCAN+rVV10": [11.8, 13.0, "at once"], "rev-vdW-DF2": ["at once", "at once", "at once"], "optB88-vdW": [9.8, 11.3, 12.4], "HSE06-D3(BJ)": [7.4, 9.4, 10.8], "ωB97M-V": [10.2, 11.7, 12.7]}}, "log10_share_of_sites_taken_if_it_did_not_react": {"r²SCAN+rVV10": [-7.8, -9.1, -9.8], "rev-vdW-DF2": [-9.1, -10.1, -10.7], "optB88-vdW": [-5.8, -7.4, -8.5], "HSE06-D3(BJ)": [-3.5, -5.5, -6.9], "ωB97M-V": [-6.3, -7.8, -8.8], "spread": [5.6, 4.6, 3.8]}}, "reactions": [{"equation": "O–H* + HfI₄ → O–HfI₃* + HI", "vibrations": "calculated and estimated", "over_its_transition_state_from_the_bound_molecule": {"log10_rate_constant_per_second": {"r²SCAN+rVV10": ["at once", "at once", "at once"], "rev-vdW-DF2": ["at once", "at once", 13.1], "optB88-vdW": ["at once", "at once", "at once"], "HSE06-D3(BJ)": ["at once", "at once", "at once"], "ωB97M-V": ["at once", "at once", "at once"]}}, "log10_reverse_rate_constant_per_second": {"r²SCAN+rVV10": [-9.1, -4.9, -2.1], "rev-vdW-DF2": [-8.4, -4.4, -1.7], "optB88-vdW": [-8.9, -4.8, -2.0], "HSE06-D3(BJ)": [-8.0, -4.1, -1.4], "ωB97M-V": [-9.9, -5.6, -2.7], "spread": [1.9, 1.5, 1.3]}, "desorption_of_its_by_product": {"log10_prefactor_per_second_at_250_C": 15.5, "arrhenius_activation_energy_eV_at_250_C": {"r²SCAN+rVV10": 0.37, "rev-vdW-DF2": 0.37, "optB88-vdW": 0.44, "HSE06-D3(BJ)": 0.49, "ωB97M-V": 0.33}, "log10_rate_constant_per_second": {"r²SCAN+rVV10": [11.1, 11.9, 12.5], "rev-vdW-DF2": [11.0, 11.9, 12.5], "optB88-vdW": [10.2, 11.2, 11.9], "HSE06-D3(BJ)": [9.7, 10.8, 11.5], "ωB97M-V": [11.6, 12.4, 12.9], "spread": [1.9, 1.6, 1.4]}}, "log10_chance_that_a_colliding_molecule_reacts_before_it_leaves": {"r²SCAN+rVV10": [0.0, 0.0, 0.0], "rev-vdW-DF2": [-0.1, -0.7, -1.5], "optB88-vdW": [0.0, 0.0, 0.0], "HSE06-D3(BJ)": [0.0, 0.0, 0.0], "ωB97M-V": [0.0, 0.0, 0.0], "spread": [0.1, 0.7, 1.5]}, "log10_rate_per_site_per_second_if_it_were_the_only_reaction": {"r²SCAN+rVV10": [4.0, 3.9, 3.9], "rev-vdW-DF2": [3.9, 3.3, 2.4], "optB88-vdW": [4.0, 3.9, 3.9], "HSE06-D3(BJ)": [4.0, 3.9, 3.9], "ωB97M-V": [4.0, 3.9, 3.9], "spread": [0.1, 0.6, 1.5]}}, {"equation": "O–[C₄H₁₂NSi]* + HfI₄ → O–HfI₃* + [C₄H₁₂NSi]I, where the inhibitor's group is in square brackets", "vibrations": "estimated", "over_its_transition_state_from_the_bound_molecule": {"log10_prefactor_per_second_at_250_C": 11.4, "log10_rate_constant_per_second": {"r²SCAN+rVV10": [-10.8, -6.5, -3.7], "rev-vdW-DF2": [-10.4, -6.2, -3.4], "optB88-vdW": [-10.4, -6.2, -3.4], "HSE06-D3(BJ)": [-10.1, -6.0, -3.2], "ωB97M-V": [-8.5, -4.7, -2.1], "spread": [2.3, 1.8, 1.6]}}, "log10_rate_per_site_per_second_if_it_were_the_only_reaction": {"r²SCAN+rVV10": [-18.6, -15.6, -13.5], "rev-vdW-DF2": [-19.5, -16.3, -14.1], "optB88-vdW": [-16.2, -13.6, -11.8], "HSE06-D3(BJ)": [-13.6, -11.5, -10.1], "ωB97M-V": [-14.7, -12.4, -10.8], "spread": [5.9, 4.8, 4.0]}}]}}, "on_the_layer_with_one_molecule_missing": {"the_layer_alone": {"room_above_the_roomiest_site_Å": 5.7, "gap_eV": {"r²SCAN+rVV10": 4.3, "HSE06-D3(BJ)": 5.3}, "band_edges_from_the_vacuum_eV": {"r²SCAN+rVV10": {"highest_filled": -5.47, "lowest_empty": -1.17}, "HSE06-D3(BJ)": {"highest_filled": -6.18, "lowest_empty": -0.87}}, "dipole_e_Å": 0.61}, "binding": {"value": {"quantity": "adsorption energy of the whole precursor, which is negative where it binds", "eV": {"r²SCAN+rVV10": -1.33, "HSE06-D3(BJ)": -1.91, "optB88-vdW": -1.38, "rev-vdW-DF2": -1.06, "ωB97M-V": -1.57}, "agreement": "The slab's 5 methods with dispersion agree on the sign, and span 0.85 eV, or 64% of r²SCAN+rVV10's value."}, "held_by": "bonding of its Hf to the face's O", "shortest_distances_Å": {"its Hf to the face's O": 2.18}, "height_of_its_Hf_above_the_undisturbed_layer's_highest_heavy_atom_Å": -1.8, "bader_charge_of_the_bound_molecule_e": 0.0}, "reactions": [{"sort": "exchange of its I with the face's O–H", "equation": "O–H* + HfI₄ → O–HfI₃* + HI"}, {"sort": "an attack across the Si–O bond that anchors the inhibitor", "equation": "O–[C₄H₁₂NSi]* + HfI₄ → O–HfI₃* + [C₄H₁₂NSi]I", "outcome": "DFT converged a saddle, which in the learned potential leads from the whole precursor to the products. On the way in between the inhibitors, the potential found no hump that lay above both its own top of the reaction and a level 1.1 eV under the gas.", "values": [{"quantity": "energy of the saddle, from the layer and the gas apart", "eV": {"r²SCAN+rVV10": 0.16, "HSE06-D3(BJ)": -0.31, "optB88-vdW": 0.04, "rev-vdW-DF2": 0.31, "ωB97M-V": -0.14}, "agreement": "The slab's 5 methods with dispersion disagree on the sign, and span 0.62 eV, or 388% of r²SCAN+rVV10's value."}, {"quantity": "barrier, from the bound precursor to the saddle", "eV": {"r²SCAN+rVV10": 1.48, "HSE06-D3(BJ)": 1.6, "optB88-vdW": 1.43, "rev-vdW-DF2": 1.37, "ωB97M-V": 1.44}, "agreement": "The slab's 5 methods with dispersion span 0.23 eV, or 16% of r²SCAN+rVV10's value."}, {"quantity": "reaction energy with all the products on the surface, from the layer and the gas apart", "eV": {"r²SCAN+rVV10": -0.78, "HSE06-D3(BJ)": -1.27, "optB88-vdW": -0.85, "rev-vdW-DF2": -0.58, "ωB97M-V": -0.98}, "agreement": "The slab's 5 methods with dispersion agree on the sign, and span 0.69 eV, or 88% of r²SCAN+rVV10's value."}, {"quantity": "reaction energy with its last product in the gas, from the layer and the gas apart", "eV": {"r²SCAN+rVV10": 0.13, "HSE06-D3(BJ)": -0.08, "optB88-vdW": 0.22, "rev-vdW-DF2": 0.19, "ωB97M-V": 0.02}, "agreement": "The slab's 5 methods with dispersion disagree on the sign, and span 0.30 eV, or 231% of r²SCAN+rVV10's value."}], "states": [{"state": "the reaction's top", "energy_eV": 0.16, "lengths_Å": {"Si105–I124": 3.53, "Hf123–O103": 1.94, "Si105–O103": 2.77, "Hf123–I124": 2.89}, "height_of_its_Hf_above_the_undisturbed_layer's_highest_heavy_atom_Å": -1.6, "bonded_neighbours_Å": {"O103": "Hf123 1.94, Hf55 2.09", "Si105": "N115 1.67, C106 1.84, C110 1.84", "Hf123": "O103 1.94, O97 2.21, I126 2.79, I127 2.88, I124 2.89, I125 2.95", "I124": "Hf123 2.89"}, "bader_charges_e": {"O103": -1.28, "Si105": 2.82, "Hf123": 2.33, "I124": -0.59}, "gap_eV": {"r²SCAN+rVV10": 3.11, "HSE06-D3(BJ)": 3.77}, "dipole_e_Å": -0.13}, {"state": "the products on the surface", "energy_eV": -0.78, "lengths_Å": {"Si105–I124": 2.57, "Hf123–O103": 1.87, "Si105–O103": 4.66, "Hf123–I124": 5.01}, "height_of_its_Hf_above_the_undisturbed_layer's_highest_heavy_atom_Å": -1.5, "bonded_neighbours_Å": {"O103": "Hf123 1.87, Hf55 2.05", "Si105": "N115 1.70, C106 1.85, C110 1.86, I124 2.57", "Hf123": "O103 1.87, O97 2.32, I126 2.73, I127 2.77, I125 2.79", "I124": "Si105 2.57"}, "bader_charges_e": {"O103": -1.22, "Si105": 2.83, "Hf123": 2.28, "I124": -0.62}, "gap_eV": {"r²SCAN+rVV10": 3.24, "HSE06-D3(BJ)": 4.14}, "dipole_e_Å": -0.44}, {"state": "the surface without what leaves", "energy_eV": 0.13, "lengths_Å": {"Hf123–O103": 1.87}, "height_of_its_Hf_above_the_undisturbed_layer's_highest_heavy_atom_Å": -1.5, "bonded_neighbours_Å": {"O103": "Hf123 1.87, Hf55 2.05", "Hf123": "O103 1.87, O97 2.37, I126 2.71, I127 2.78, I125 2.78"}, "bader_charges_e": {"O103": -1.22, "Hf123": 2.27}, "gap_eV": {"r²SCAN+rVV10": 3.72, "HSE06-D3(BJ)": 4.41}, "dipole_e_Å": -0.65}]}], "not_searched": ["The clean face's reaction HfI₄ → HfI₃* + I* wasn't searched here."], "rates": {"celsius": [150, 250, 350], "gas_pressure_Pa": 10, "log10_collisions_with_a_site_per_second": [4.0, 3.9, 3.9], "the_whole_molecule": {"vibrations": "estimated", "entropy_of_adsorption_J_per_mol_K_at_250_C_and_1_bar": -214, "desorption": {"log10_prefactor_per_second_at_250_C": 18.9, "arrhenius_activation_energy_eV_at_250_C": {"r²SCAN+rVV10": 1.34, "rev-vdW-DF2": 1.07, "optB88-vdW": 1.39, "HSE06-D3(BJ)": 1.92, "ωB97M-V": 1.59}, "log10_rate_constant_per_second": {"r²SCAN+rVV10": [2.9, 6.0, 8.0], "rev-vdW-DF2": [6.1, 8.5, 10.2], "optB88-vdW": [2.3, 5.5, 7.6], "HSE06-D3(BJ)": [-4.0, 0.4, 3.3], "ωB97M-V": [0.0, 3.6, 6.0], "spread": [10.1, 8.1, 6.9]}}, "log10_share_of_sites_taken_if_it_did_not_react": {"r²SCAN+rVV10": [0.0, -2.0, -4.1], "rev-vdW-DF2": [-2.1, -4.6, -6.3], "optB88-vdW": [0.0, -1.5, -3.7], "HSE06-D3(BJ)": [0.0, 0.0, -0.1], "ωB97M-V": [0.0, -0.2, -2.1], "spread": [2.1, 4.6, 6.2]}}, "reactions": [{"equation": "O–H* + HfI₄ → O–HfI₃* + HI"}, {"equation": "O–[C₄H₁₂NSi]* + HfI₄ → O–HfI₃* + [C₄H₁₂NSi]I, where the inhibitor's group is in square brackets", "vibrations": "estimated", "over_its_transition_state_from_the_bound_molecule": {"log10_prefactor_per_second_at_250_C": 13.1, "log10_rate_constant_per_second": {"r²SCAN+rVV10": [-5.1, -1.6, 0.8], "rev-vdW-DF2": [-3.7, -0.5, 1.7], "optB88-vdW": [-4.4, -1.0, 1.2], "HSE06-D3(BJ)": [-6.4, -2.7, -0.2], "ωB97M-V": [-4.6, -1.2, 1.1], "spread": [2.7, 2.2, 1.9]}}, "log10_rate_per_site_per_second_if_it_were_the_only_reaction": {"r²SCAN+rVV10": [-5.1, -3.7, -3.4], "rev-vdW-DF2": [-5.8, -5.1, -4.6], "optB88-vdW": [-4.4, -2.6, -2.5], "HSE06-D3(BJ)": [-6.4, -2.7, -0.3], "ωB97M-V": [-4.6, -1.3, -1.0], "spread": [2.0, 3.8, 4.3]}}]}}, "run_times": ["annealing of the layer with the learned potential PET-MAD and D3(BJ), 2 runs (122 to 139 atoms): 236 to 352 s each on 16 vCPUs (AMD EPYC).", "search for the precursor's poses on the layer with the learned potential PET-MAD and D3(BJ), 2 runs (127 to 144 atoms): 542 to 672 s each on 16 vCPUs (AMD EPYC).", "search for the precursor's reaction in the layer with the learned potential PET-MAD and D3(BJ), 4 runs (127 to 144 atoms): 1,624 to 2,580 s each on 16 vCPUs (AMD EPYC, Intel Xeon).", "r²SCAN+rVV10 relaxation of a molecule in the DFT code, with the learned potential PET-MAD choosing the steps, 4 runs (2 to 19 atoms): 14 to 76 s each on 8 vCPUs (AMD EPYC, Intel Xeon).", "r²SCAN+rVV10 single point of a molecule in the DFT code, with a search for lower electronic states, 4 runs (2 to 19 atoms): 31 to 121 s each on 8 vCPUs (AMD EPYC, Intel Xeon).", "r²SCAN+rVV10 relaxation, with the learned potential PET-MAD choosing the steps, 20 runs (108 to 144 atoms): 28 to 528 s each on 16 vCPUs (AMD EPYC, Intel Xeon).", "anneals by molecular dynamics, and relaxations with a learned potential, and not DFT, 6 runs (127 to 144 atoms): 60 to 190 s each on one shared H100.", "r²SCAN+rVV10 single point, with a search for lower electronic states, 17 runs (108 to 144 atoms): 107 to 780 s each on 16 vCPUs (AMD EPYC, Intel Xeon).", "r²SCAN+rVV10 search for a saddle in the DFT code, with the learned potential PET-MAD choosing the steps, 3 runs (127 to 144 atoms): 104 to 1,359 s each on 16 vCPUs (AMD EPYC, Intel Xeon).", "rev-vdW-DF2 single point, with a search for lower electronic states, 2 runs (122 to 139 atoms): 73 to 83 s each on 16 vCPUs (AMD EPYC, Intel Xeon).", "optB88-vdW single point, with a search for lower electronic states, 2 runs (122 to 139 atoms): 61 to 153 s each on 16 vCPUs (AMD EPYC, Intel Xeon).", "HSE06-D3(BJ) single point, with a search for lower electronic states, 2 runs (122 to 139 atoms): 25 to 28 s each on one H100.", "ωB97M-V single point, with a search for lower electronic states, 2 runs (122 to 139 atoms): 45 to 52 s each on one H100.", "rev-vdW-DF2 single point of a molecule in the DFT code, with a search for lower electronic states, 4 runs (2 to 19 atoms): 19 to 105 s each on 8 vCPUs (AMD EPYC, Intel Xeon).", "optB88-vdW single point of a molecule in the DFT code, with a search for lower electronic states, 4 runs (2 to 19 atoms): 20 to 107 s each on 8 vCPUs (AMD EPYC, Intel Xeon).", "HSE06-D3(BJ) single point of a molecule in the DFT code, with a search for lower electronic states (5 atoms): 12 s on one H200.", "ωB97M-V single point of a molecule in the DFT code, with a search for lower electronic states (5 atoms): 14 s on one H200.", "HSE06-D3(BJ) single point of a molecule in the DFT code, with a search for lower electronic states (2 atoms): 22 s on 8 vCPUs (AMD EPYC).", "ωB97M-V single point of a molecule in the DFT code, with a search for lower electronic states (2 atoms): 65 s on 8 vCPUs (AMD EPYC).", "HSE06-D3(BJ) single point of a molecule in the DFT code, with a search for lower electronic states (19 atoms): 29 s on 16 vCPUs (AMD EPYC).", "ωB97M-V single point of a molecule in the DFT code, with a search for lower electronic states (19 atoms): 78 s on 16 vCPUs (AMD EPYC).", "rev-vdW-DF2 single points on 7 structures in the DFT code, with a search for lower electronic states (144 atoms): 1,479 s on 16 vCPUs (Intel Xeon).", "optB88-vdW single points on 7 structures in the DFT code, with a search for lower electronic states (144 atoms): 1,724 s on 16 vCPUs (Intel Xeon).", "HSE06-D3(BJ) single points on 7 structures in the DFT code, with a search for lower electronic states (144 atoms): 3,810 s on 16 vCPUs (AMD EPYC).", "ωB97M-V single points on 7 structures in the DFT code, with a search for lower electronic states (144 atoms): 20,773 s on 16 vCPUs (AMD EPYC).", "r²SCAN+rVV10 force constants by finite differences in the DFT code, 2 runs (139 to 144 atoms): 726 to 1,255 s each on 16 vCPUs (AMD EPYC).", "r²SCAN+rVV10 force constants by finite differences in the DFT code (5 atoms): 134 s on 8 vCPUs (AMD EPYC).", "r²SCAN+rVV10 held relaxation, with the learned potential PET-MAD choosing the steps, 2 runs (127 atoms): 83 to 94 s each on 16 vCPUs (AMD EPYC, Intel Xeon).", "HSE06-D3(BJ) single point of a molecule in the DFT code, with a search for lower electronic states (19 atoms): 12 s on one H100.", "ωB97M-V single point of a molecule in the DFT code, with a search for lower electronic states (19 atoms): 17 s on one H100.", "rev-vdW-DF2 single points on 8 structures in the DFT code, with a search for lower electronic states (127 atoms): 456 s on 16 vCPUs (AMD EPYC).", "optB88-vdW single points on 8 structures in the DFT code, with a search for lower electronic states (127 atoms): 1,551 s on 16 vCPUs (Intel Xeon).", "HSE06-D3(BJ) single points on 8 structures in the DFT code, with a search for lower electronic states (127 atoms): 214 s on one H100.", "ωB97M-V single points on 8 structures in the DFT code, with a search for lower electronic states (127 atoms): 366 s on one H100."]}